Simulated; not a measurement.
{"formula": "Ag(C4H4N2)(NO2)", "space_group": "C2/c", "property": "large polarons", "method": {"name": "r²SCAN+rVV10, by Fröhlich's model and Feynman's solution of it, from the band masses, the Born charges and the vibrations at Γ, with the response to a field in r²SCAN", "program": "dft", "known_error": "In our tests on six simple semiconductors and halides, the electrons' coupling lay within 20% of the value that follows from measurements in five (listed by Devreese, arXiv:cond-mat/0004497) and was half of it in CuCl (whose measured phonon we took from memory), and holes, edges of d or f bands and compounds of Pb, Bi or Po weren't tested."}, "notes": ["Masses are in electron masses, at the polar phonons' energy from each band edge, and α is the Fröhlich coupling. The model leaves out short-range forces, which can trap a carrier whatever its α.", "Here k is in the reciprocal vectors of the cell that is given.", "The remaining notes are on the crystal's structure and ground state.", "Another structure of this formula may hold other molecules, as an isomer does, and then isn't a form of the same compound.", "r²SCAN+rVV10 puts Cu's and Ag's filled d levels too high, so such a compound's gap is typically 0.6 to 1.1 eV too narrow, and can close."], "caution": "Some of these results are doubtful; see the notes after them.", "structure": {"cell": {"a": 12.072, "b": 7.891, "c": 6.026, "beta": 96.54}, "sites": [["Ag", "4e", 0, 0.035, 0.25], ["C", "8f", 0.1676, 0.335, 0.3814], ["C", "8f", 0.242, 0.0815, 0.5049], ["O", "8f", 0.0736, 0.2503, 0.8648], ["N", "4e", 0, 0.6651, 0.25], ["N", "8f", 0.1598, 0.1663, 0.3865], ["H", "8f", 0.101, 0.4051, 0.2865], ["H", "8f", 0.2359, 0.0554, 0.0088]], "relaxed_in": "r²SCAN+rVV10", "starting_structure": "a measured one from the Crystallography Open Database"}, "values": {"electron_frohlich_coupling": null, "electron_polaron_binding_meV": null, "electron_polaron_mass_m_e": null, "hole_frohlich_coupling": null, "hole_polaron_binding_meV": null, "hole_polaron_mass_m_e": null, "mean_longitudinal_polar_phonon_meV": null}, "ground_state": {"method": "r²SCAN+rVV10", "program": "dft", "energy_above_hull_meV_per_atom": 469, "magnetic_order": "none"}, "notes_on_the_results": {"notes": ["A polar vibration is so soft that the coupling depends on small errors in the forces. The lowest polar one lies at 43 cm⁻¹, and its kinetic energy is 51% Ag, 17% N, 17% O and 14% C. Adding (2.5 meV)² to the square of each vibration's energy changes the coupling by more than our limit of 8%.", "ε∞ is 3.31 and ε₀ is 5.33, and 1/ε∞ − 1/ε₀, as a mean over directions, is 0.114. The longitudinal polar modes that screen most lie between 6 and 56 meV. One mean stands for them only roughly. Of all this, only ε∞ counts as a value.", "Electrons, at the zone-boundary point k = (1, 0, 0): the conductivity mass is 1.3, and α uses ⟨√m⟩² = 1.4. Summed over the polar modes, α is 4.32, and with a mean phonon of 16 meV the length √(ħ/2mω) is 13.2 Å. The polaron is bound by 74.1 meV, and its mass is 3.9. None of these numbers for the electrons counts as a value, since they rest on that soft vibration.", "Holes, at the zone-boundary point k = (1, 0, 0): the conductivity mass is 1.8, and α uses ⟨√m⟩² = 2.5. Summed over the polar modes, α is 5.15, and with a mean phonon of 17 meV the length √(ħ/2mω) is 9.4 Å. The polaron is bound by 95.4 meV, and its mass is 100. With the band's anisotropy, the coupling is taken to add to the polaron's mass as α = 8.87 would in a round band. By direction and band, the masses run from about 0.71 to 8.8 or more, so one mass stands for them only roughly. The polaron's mass is unsure, since at so strong a coupling it rises steeply with any error in α, and the carrier may trap itself. None of these numbers for the holes counts as a value, since they rest on that soft vibration.", "The remaining notes are on the crystal's structure and ground state.", "Its volume ends 7% smaller than in the measured structure from which it began.", "Another structure of this formula, a measured one (COD 7201960) in space group Pca2_1, lies 219 meV per atom below the crystal."]}, "run_times": {"this_property": ["r²SCAN+rVV10 finite-difference Γ-point phonons with their ground state (28 atoms, 60 k-points): 2.4 min on 16 vCPUs (AMD EPYC).", "r²SCAN DFPT permittivity and Born charges with their ground state (28 atoms, 60 k-points, further k-points of its own for the field's response): 37 s on 16 vCPUs (AMD EPYC).", "r²SCAN+rVV10 single point with band energies (28 atoms, 32 k-points, bands at 105 k-points): 21 s on 16 vCPUs (Intel Xeon).", "Together these used 53 vCPU-minutes."]}}